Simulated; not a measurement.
{"formula": "PdAu15", "space_group": "P-6m2", "property": "shifts of the vibrations at Γ with pressure", "method": {"name": "harmonic modes at Γ, from force constants by perturbation theory in r²SCAN, in cells with 2% less and more volume, with the shape and atoms relaxed", "program": "The DFT code, with our own scripts for the modes and their slopes", "known_error": "In our only test on a metal, Sb, the slope was nearly twice the measured one, while in 14 insulators without moments, half of 62 measured slopes, all under 10 cm⁻¹ per GPa, were met within 0.4."}, "notes": ["A Grüneisen parameter is −d ln ν/d ln V, and a slope is that times the frequency over the bulk modulus, both at zero pressure and 0 K.", "Under 50 cm⁻¹ neither a Grüneisen parameter nor a slope counts as a value, since a small error in the forces can change them much.", "In our tests, two codes' Grüneisen parameters differed by up to 0.15 for lines above 170 cm⁻¹, and mostly by up to 0.4 for those from 90 to 150, and none under 90 was compared. For a line near 90 cm⁻¹ that pressure softens fast, they were −5.9 and −4.4.", "The k-points can move a metal's low modes far: in our tests a denser mesh raised one by half in one metal, and made a large imaginary one real in another.", "The values leave out spin–orbit coupling."], "caution": "Some of these results are doubtful; see the notes after them.", "values": {"highest_mode_slope_cm-1_per_GPa": 2.4, "highest_mode_gruneisen_parameter": 2.4, "least_gruneisen_parameter_of_modes_from_50_cm-1": 1.6, "modes": [{"frequency_cm-1": 24, "symmetry": "E′", "allowed_in": "Raman and infrared", "gruneisen_parameter": null, "slope_cm-1_per_GPa": null, "kinetic_energy_and_motion": "Au 97%"}, {"frequency_cm-1": 63, "symmetry": "A2′", "allowed_in": "neither Raman nor infrared", "gruneisen_parameter": 1.6, "slope_cm-1_per_GPa": 0.7, "kinetic_energy_and_motion": "Au 100%"}, {"frequency_cm-1": 70, "symmetry": "A1′", "allowed_in": "Raman", "gruneisen_parameter": 4.0, "slope_cm-1_per_GPa": 1.8, "kinetic_energy_and_motion": "Au 100%"}, {"frequency_cm-1": 92, "symmetry": "A1′", "allowed_in": "Raman", "gruneisen_parameter": 4.1, "slope_cm-1_per_GPa": 2.5, "kinetic_energy_and_motion": "Au 100%"}, {"frequency_cm-1": 137, "symmetry": "A1′", "allowed_in": "Raman", "gruneisen_parameter": 2.1, "slope_cm-1_per_GPa": 1.9, "kinetic_energy_and_motion": "Au 100%"}, {"frequency_cm-1": 138, "symmetry": "E′", "allowed_in": "Raman and infrared", "gruneisen_parameter": 2.1, "slope_cm-1_per_GPa": 2.0, "kinetic_energy_and_motion": "Au 96%"}, {"frequency_cm-1": 146, "symmetry": "A1′", "allowed_in": "Raman", "gruneisen_parameter": 2.4, "slope_cm-1_per_GPa": 2.4, "kinetic_energy_and_motion": "Au 100%"}, {"frequency_cm-1": 146, "symmetry": "E′", "allowed_in": "Raman and infrared", "gruneisen_parameter": 2.4, "slope_cm-1_per_GPa": 2.3, "kinetic_energy_and_motion": "Au 99%"}, {"frequency_cm-1": 149, "symmetry": "A1′", "allowed_in": "Raman", "gruneisen_parameter": 2.3, "slope_cm-1_per_GPa": 2.3, "kinetic_energy_and_motion": "Au 100%"}, {"frequency_cm-1": 156, "symmetry": "E′", "allowed_in": "Raman and infrared", "gruneisen_parameter": 2.4, "slope_cm-1_per_GPa": 2.4, "kinetic_energy_and_motion": "Pd 51%, Au 49%"}], "other_modes_as_cm-1_and_gruneisen_parameter": [[52, 5.3], [53, 5.6], [66, 1.7], [67, 2.2], [69, 3.2], [69, 3.8], [69, 2.5], [70, 3.5], [71, 2.6], [75, 3.0], [75, 4.5], [84, 2.8], [90, 4.5], [91, 4.3], [105, 4.1], [135, 3.8], [147, 2.4], [148, 2.6]], "bulk_modulus_GPa": 150, "percent_change_of_axes_for_1_percent_of_volume": {"a": 0.21, "c": 0.57}}, "structure": {"cell": {"a": 5.722, "c": 9.828}, "sites": [["Pd", "1a", 0, 0, 0], ["Au", "1b", 0, 0, 0.5], ["Au", "2h", "1/3", "2/3", 0.2494], ["Au", "3j", 0.4997, 0.5003, 0], ["Au", "3k", 0.5004, 0.4996, 0.5], ["Au", "6n", 0.8341, 0.1659, 0.2465]], "relaxed_in": "r²SCAN", "starting_structure": "a calculated one from the Alexandria database"}, "ground_state": {"method": "r²SCAN", "program": "dft", "energy_above_hull_meV_per_atom": 11, "magnetic_order": "none"}, "notes_on_the_results": {"notes": ["If it's really a metal, free electrons largely hide the infrared lines.", "A separate calculation of its harmonic spectrum, by frozen waves, found no imaginary mode at its own wavevectors."]}, "run_times": {"this_property": ["r²SCAN relaxation in a fixed cell, 7 runs (16 atoms, 405 k-points): from 20 s (1 step) to 1.7 min (3 steps) on 16 vCPUs, summing to 7.6 min.", "r²SCAN DFPT Γ-point phonons with their ground state, 3 runs (16 atoms, 405 k-points): 37 to 69 min each on 16 vCPUs, summing to 2.4 h.", "Together these used 41 vCPU-hours."]}}